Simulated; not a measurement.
{"formula": "Pb3SnTe4", "space_group": "P4/mmm", "property": "core-level shift in X-ray photoemission", "of": {"line": "Te 3d", "reference": "NiTe₂, in space group 164"}, "method": {"name": "r²SCAN without spin–orbit coupling, with a core electron taken out of one atom in a supercell of 64 atoms, and the valence electrons relaxed (ΔSCF). Our own script subtracts the reference crystal's result", "program": "VASP 6.6.1, with our DFT code and pydefect 0.10.1 for a charged supercell's images", "known_error": "In our tests on 31 lines of mostly covalent crystals with a gap and no oxygen or halogen, it missed the measured shifts by 0.3 eV on average, usually too high, and by about 0.9 in diamond, AlN and ZnS, while in ionic oxides most shifts were about 1 eV too high."}, "notes": ["The hole leaves the supercell charged. The screening part includes a correction of +0.06 eV for its periodic images, with the electrons' permittivity of 27.9 to 28.4 that our DFT code gives in r²SCAN.", "Counted from the valence band's top, as the known error's measurements of such crystals are too, a shift tells as much of that top as of the atom's charge. Counted from the Fermi level, as most spectra are, the line would lie higher by up to that top's real distance from the conduction band. The top is r²SCAN's, whose error differs between kinds of state, so a small shift between two crystals with unlike tops may be the functional's.", "If the valence band's top is mainly of the p states of Te, spin–orbit coupling would raise it, and the shift with it, by tenths of an eV.", "The sites of Te are numbered as the structure lists them, and a value without a site is the mean over its atoms.", "A positive shift is a higher binding energy than the reference's. The initial-state part is from the level's depth in the ground state, and the screening part is positive where the hole is screened less well than in the reference. Satellites, vibrations and surfaces are left out.", "The level's depth is from the crystal's own cell, and the screening part from two runs of the supercell with the same settings, with the hole and without. There the hole's atom is a species of its own, and the others may have softer PAW files.", "The reference was calculated at its measured structure.", "The remaining notes are on the crystal's structure and ground state.", "Without spin–orbit coupling, the gap in r²SCAN+rVV10 of a compound of Pb, Bi or Po can be far wider than the real one, as it is in PbTe and Bi₂Te₃.", "With spin–orbit coupling a gap in r²SCAN+rVV10 is usually too narrow, so it needn't be nearer the real one than the gap without."], "values": {"binding_energy_from_the_valence_band_top_eV": 572.35, "binding_energy_shift_eV": -0.27, "initial_state_part_eV": -0.75, "screening_part_eV": 0.47, "binding_energy_from_the_valence_band_top_by_site_eV": {"Te1": 572.32, "Te2": 572.39, "Te3": 572.33}, "binding_energy_shift_by_site_eV": {"Te1": -0.3, "Te2": -0.23, "Te3": -0.29}, "initial_state_part_by_site_eV": {"Te1": -0.79, "Te2": -0.67, "Te3": -0.77}, "screening_part_by_site_eV": {"Te1": 0.49, "Te2": 0.44, "Te3": 0.48}, "counted_from": "the valence band's top", "reference_counted_from": "the Fermi level"}, "structure": {"cell": {"a": 4.563, "c": 12.904}, "sites": [["Pb", "1a", 0, 0, 0], ["Pb", "2h", 0.5, 0.5, 0.2508], ["Sn", "1b", 0, 0, 0.5], ["Te", "1c", 0.5, 0.5, 0], ["Te", "1d", 0.5, 0.5, 0.5], ["Te", "2g", 0, 0, 0.2534]], "relaxed_in": "r²SCAN+rVV10", "starting_structure": "a calculated one from the Materials Project"}, "ground_state": {"method": "r²SCAN+rVV10", "program": "our DFT code", "energy_above_hull_meV_per_atom": 5, "magnetic_order": "none"}, "run_times": {"this_property": ["Our DFT code, r²SCAN DFPT permittivity and Born charges with their ground state (8 atoms, 128 k-points, 1,024-point k-mesh for the density and further k-points of its own for the field's response): 58 s on 16 vCPUs (AMD EPYC).", "pydefect, image-charge correction: 2 s on 4 vCPUs (AMD EPYC).", "Its runs, timed or not, include those on its reference."]}}